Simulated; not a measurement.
{"series": "The Σ33 (441)[1-10] symmetric tilt boundary in rock salt crystals", "what_changes": "the crystal", "about": "These values are gathered from the members' own records, and the series may have further members that aren't given here. A pair of members is compared in the methods that have both. The methods disagree on it if two put it in opposite orders, each by more than any stated margin, and it's otherwise too close to tell if one is within that margin. Signs are counted likewise. A percentage is null where the mean size is within the margin. Agreement between methods doesn't show that they're right.", "quantities": [{"quantity": "the boundary's energy, in J/m²", "methods_and_checks": [{"for": ["MgO"], "about": "DFT at 0 K in the DFT code, on the lowest form that a search with potentials found, but for any that was set aside. r²SCAN relaxed it, and HSE06 and PBEsol are single points, scaled to their own bulk volumes. The boundary has the crystal's own composition. The parted faces keep the boundary's repeat, or a small multiple of it, with no larger reconstruction, and may keep part of the boundary. A larger repeat or a further search may find a weaker cut. Too few measurements could be compared to pass or fail our energies of oxides' boundaries. The mean error of r²SCAN was 0.83 J/m² for 2 loosely measured polycrystals, MgO and Al₂O₃ (45% of their size). Two or three ordered boundaries stood for each."}, {"for": ["TiN"], "about": "DFT at 0 K in the DFT code, on the lowest form that a search with potentials found, but for any that was set aside. r²SCAN relaxed it, and PBEsol and RPBE are single points, scaled to their own bulk volumes. The boundary has the crystal's own composition. The parted faces keep the boundary's repeat, or a small multiple of it, with no larger reconstruction, and may keep part of the boundary. A larger repeat or a further search may find a weaker cut. Our energies of conducting compounds' boundaries have no lab check, as we found no usable measurement."}], "members": [{"member": "MgO", "r²SCAN": 2.248, "HSE06": 2.216, "PBEsol": 2.094}, {"member": "TiN", "r²SCAN": 2.322, "PBEsol": 2.386, "RPBE": 1.996}], "agreement": {"margin": 0.02, "all methods": {"on_each_member's_sign": {"agree": 2, "disagree": 0}, "on_each_pair's_order": {"agree": 1, "disagree": 0}}, "PBEsol against r²SCAN": {"on_each_member's_sign": {"agree": 2, "disagree": 0}, "on_each_pair's_order": {"agree": 1, "disagree": 0}, "mean_difference": -0.045, "mean_absolute_difference_as_percent_of_the_mean_size": 4.8, "mean_absolute_difference_in_changes_between_members_as_percent_of_their_mean_size": 294.6}}}, {"quantity": "the work of separation, in J/m²", "methods_and_checks": [{"for": ["MgO"], "about": "DFT at 0 K in the DFT code, on the lowest form that a search with potentials found, but for any that was set aside. r²SCAN relaxed it, and HSE06 and PBEsol are single points, scaled to their own bulk volumes. The boundary has the crystal's own composition. The parted faces keep the boundary's repeat, or a small multiple of it, with no larger reconstruction, and may keep part of the boundary. A larger repeat or a further search may find a weaker cut. Too few measurements could be compared to pass or fail our energies of oxides' boundaries. The mean error of r²SCAN was 0.83 J/m² for 2 loosely measured polycrystals, MgO and Al₂O₃ (45% of their size). Two or three ordered boundaries stood for each."}, {"for": ["TiN"], "about": "DFT at 0 K in the DFT code, on the lowest form that a search with potentials found, but for any that was set aside. r²SCAN relaxed it, and PBEsol and RPBE are single points, scaled to their own bulk volumes. The boundary has the crystal's own composition. The parted faces keep the boundary's repeat, or a small multiple of it, with no larger reconstruction, and may keep part of the boundary. A larger repeat or a further search may find a weaker cut. Our energies of conducting compounds' boundaries have no lab check, as we found no usable measurement."}], "members": [{"member": "MgO", "r²SCAN": 2.03, "HSE06": 1.77, "PBEsol": 1.91}, {"member": "TiN", "r²SCAN": 2.71, "PBEsol": 2.85, "RPBE": 1.84}], "agreement": {"margin": 0.04, "all methods": {"on_each_member's_sign": {"agree": 2, "disagree": 0}, "on_each_pair's_order": {"agree": 1, "disagree": 0}}, "PBEsol against r²SCAN": {"on_each_member's_sign": {"agree": 2, "disagree": 0}, "on_each_pair's_order": {"agree": 1, "disagree": 0}, "mean_difference": 0.01, "mean_absolute_difference_as_percent_of_the_mean_size": 5.5, "mean_absolute_difference_in_changes_between_members_as_percent_of_their_mean_size": 38.2}}}, {"quantity": "the excess volume, in Å³/Å²", "methods_and_checks": [{"for": ["MgO"], "about": "DFT at 0 K in the DFT code, on the lowest form that a search with potentials found, but for any that was set aside. r²SCAN relaxed it, and HSE06 and PBEsol are single points, scaled to their own bulk volumes. The boundary has the crystal's own composition. The parted faces keep the boundary's repeat, or a small multiple of it, with no larger reconstruction, and may keep part of the boundary. A larger repeat or a further search may find a weaker cut. Too few measurements could be compared to pass or fail our energies of oxides' boundaries. The mean error of r²SCAN was 0.83 J/m² for 2 loosely measured polycrystals, MgO and Al₂O₃ (45% of their size). Two or three ordered boundaries stood for each."}, {"for": ["TiN"], "about": "DFT at 0 K in the DFT code, on the lowest form that a search with potentials found, but for any that was set aside. r²SCAN relaxed it, and PBEsol and RPBE are single points, scaled to their own bulk volumes. The boundary has the crystal's own composition. The parted faces keep the boundary's repeat, or a small multiple of it, with no larger reconstruction, and may keep part of the boundary. A larger repeat or a further search may find a weaker cut. Our energies of conducting compounds' boundaries have no lab check, as we found no usable measurement."}], "members": [{"member": "MgO", "r²SCAN": 0.26}, {"member": "TiN", "r²SCAN": 0.43}]}]}